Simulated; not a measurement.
{"formula": "NaReF8", "space_group": "P4/nmm", "property": "electric field gradients and quadrupole couplings", "method": {"name": "r²SCAN", "program": "dft", "known_error": "In our tests on 74 crystals, 83 quadrupole couplings of various elements lay typically 10% from the measured ones, and within 25% four times in five, though small ones can be far off."}, "notes": ["The gradients are for atoms at rest. Vzz is the tensor's principal value of largest size. A coupling is the size of eQVzz/h, for the isotope's tabulated quadrupole moment Q (Stone, IAEA, INDC(NDS)-0833, 2021). A site's number counts its element's sites in the structure's order. The gradients are calculated with harder PAW data than usual, which can change the gradients at elements other than Re by about a tenth.", "Spin–orbit coupling is left out, which can move the gradients at and beside Re. In our tests it moved some heavy elements' by next to nothing, and Bi's in Bi₂Se₃ by over half.", "The remaining notes are on the crystal's structure and ground state.", "The gap of a halide in r²SCAN is typically 25 to 35% too narrow, by our tests."], "structure": {"origin_choice": 2, "cell": {"a": 7.096, "c": 4.804}, "sites": [["Na", "2a", 0.75, 0.25, 0], ["Re", "2c", 0.25, 0.25, 0.4062], ["F", "8i", 0.25, 0.0241, 0.6149], ["F", "8j", 0.0921, 0.0921, 0.1872]], "relaxed_in": "r²SCAN", "starting_structure": "a guess, made by putting other elements into another crystal's structure, and relaxing or resizing it with learned potentials"}, "values": {"sites": {"Na": {"Vzz_1e21_V_per_m2": 0.29, "asymmetry": 0.0, "isotope": "23Na", "quadrupole_coupling_size_MHz": 0.725, "highest_NQR_line_MHz": 0.363}, "Re": {"Vzz_1e21_V_per_m2": 22.6, "asymmetry": 0.0, "Vzz_axis": "along c", "isotope": "187Re", "quadrupole_coupling_size_MHz": 1060, "highest_NQR_line_MHz": 318}, "F1": {"Vzz_1e21_V_per_m2": 18.5, "asymmetry": 0.42}, "F2": {"Vzz_1e21_V_per_m2": 18.0, "asymmetry": 0.23}}}, "ground_state": {"method": "r²SCAN", "program": "dft", "energy_above_hull_meV_per_atom": 4, "magnetic_order": "none"}, "notes_on_the_results": {"notes": ["By Löwdin's projections, Re's d orbitals hold 4.02 electrons, and dxy + dx²−y² − (dxz + dyz)/2 − dz² is +0.02, with z along the axis of Vzz. These counts move charge from anions to cations, so they compare only between sites with like neighbours, and to about 0.03 electron. A positive imbalance makes Vzz more positive, but uneven p orbitals, which aren't counted, often outweigh it."]}, "run_times": {"this_property": ["r²SCAN single point with electric field gradients (20 atoms, 160 k-points, 800 eV cutoff): 91 s on 4 vCPUs (Intel Xeon).", "r²SCAN single point (20 atoms, 160 k-points): 47 s on 4 vCPUs (Intel Xeon).", "Together these used 9.2 vCPU-minutes."]}}